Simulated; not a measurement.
{"formula": "BaGa2O4", "space_group": "C2", "property": "effective masses", "method": {"name": "r²SCAN without spin–orbit coupling or phonons, as the bare bands' conductivity masses, averaged over each edge's carriers at 300 K", "program": "The DFT code and BoltzTraP2 26.3.1", "known_error": "We have no test on bands as narrow as its holes', whose masses depend strongly on the functional, and whose real carriers often hop as small polarons, while in our tests the electrons' masses of 12 semiconductors were 8% off HSE06's."}, "notes": ["A carrier's mass is the harmonic mean over directions.", "The distance to the next band is the least at one k-point, among the states within 0.1 eV of the edge.", "The remaining notes are on the crystal's structure and ground state.", "The gap in r²SCAN is typically 20 to 30% too narrow, by our tests."], "structure": {"cell": {"a": 5.501, "b": 10.366, "c": 8.57, "beta": 95.6}, "sites": [["Ba", "2a", 0, 0, 0], ["Ba", "2b", 0, 0.0782, 0.5], ["Ga", "4c", -0.0052, 0.7412, 0.3113], ["Ga", "4c", 0.0647, 0.319, 0.1838], ["O", "2a", 0, 0.4062, 0], ["O", "2b", 0, 0.6568, 0.5], ["O", "4c", 0.166, 0.9026, 0.7097], ["O", "4c", 0.1878, 0.2616, 0.7172], ["O", "4c", 0.2499, 0.6655, 0.8245]], "relaxed_in": "r²SCAN", "starting_structure": "a calculated one from the Alexandria database"}, "values": {"electron_mass_mₑ": 0.42, "electron_masses_by_direction_mₑ": {"at 22° from a": 0.39, "at 7° from [101]": 0.41, "along b": 0.46}, "electron_density_of_states_mass_mₑ": 0.41, "effective_density_of_conduction_states_at_300_K_per_cm3": 6.6e+18, "conduction_bottom_at": "Γ", "distance_to_the_next_conduction_band_eV": 2.25, "hole_mass_mₑ": 11, "hole_masses_by_direction_mₑ": {"at 4° from a": 5.8, "at 4° from the normal to the ab plane": 15, "along b": 27}, "hole_density_of_states_mass_mₑ": 12, "effective_density_of_valence_states_at_300_K_per_cm3": 1.1e+21, "valence_top_at": "Γ", "distance_to_the_next_valence_band_eV": 0.01}, "ground_state": {"method": "r²SCAN", "program": "dft", "energy_above_hull_meV_per_atom": 129, "magnetic_order": "none"}, "notes_on_the_results": {"notes": ["The remaining notes are on the crystal's structure and ground state.", "The crystal lies 129 meV per atom above another structure of this formula, one built by analogy with a form of BaFe₂O₄, in space group Cmc2_1."]}, "run_times": {"this_property": ["r²SCAN single point with band energies, 5 runs (14 atoms, 45 k-points): from 10 s (bands at 72 k-points) to 37 s (bands at 320 k-points) on 16 vCPUs (AMD EPYC), summing to 1.8 min.", "BoltzTraP2, band interpolation and Boltzmann transport (14 atoms, 8 bands, 379 irreducible k-points): 7 s on 4 vCPUs (AMD EPYC).", "Together these used 30 vCPU-minutes."]}}